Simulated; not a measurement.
{"formula": "KYGeS4", "space_group": "P2_1", "property": "refractive index and optical absorption", "method": {"name": "r²SCAN+rVV10 by independent particles, moved to HSE06's gap, without excitons, local fields, phonons or spin–orbit coupling", "program": "dft", "known_error": "In our tests on 54 crystals with direct gaps over 1.2 eV, it missed the refractive index measured below the gap by 3% on average, while Abbe numbers were about a quarter too high, and absorption near the edge was often only half the measured."}, "notes": ["The onsets share the error of HSE06's gap. In our tests on 150 semiconductors to which it gave 1 to 4 eV, HSE06 missed the measured gap by 0.3 eV on average, and was up to about 1 eV too narrow in ionic ones.", "The remaining notes are on the crystal's structure and ground state.", "The gap in r²SCAN+rVV10 is typically 20 to 30% too narrow, by our tests."], "structure": {"cell": {"a": 6.462, "b": 6.639, "c": 8.515, "beta": 107.81}, "sites": [["K", "2a", 0.2393, 0, 0.4375], ["Y", "2a", 0.2698, 0.0158, 0.9476], ["Ge", "2a", 0.2782, 0.4812, 0.1777], ["S", "2a", 0.0667, 0.4173, 0.9247], ["S", "2a", 0.0764, 0.4787, 0.3411], ["S", "2a", 0.4717, 0.7417, 0.7773], ["S", "2a", 0.4859, 0.752, 0.2057]], "relaxed_in": "r²SCAN+rVV10", "starting_structure": "a calculated one from the Materials Project"}, "values": {"refractive_index_at_long_wavelengths": 2.2, "electronic_permittivity": 4.85, "refractive_index_at_589_nm": 2.29, "refractive_index_at_589_nm_by_polarisation": {"nearly perpendicular to the ab plane": 2.23, "along b": 2.3, "at 3° from a": 2.35}, "birefringence_at_long_wavelengths": 0.104, "birefringence_at_589_nm": 0.125, "abbe_number": 18, "onset_of_direct_absorption_at_1_per_μm_eV": 3.67, "onset_above_band_gap_eV": 0.21, "onset_of_direct_absorption_at_10_per_μm_eV": 4.22, "direct_absorption_at_589_nm_per_μm": 0, "efficiency_of_an_ideal_solar_cell_0.5_μm_thick_by_direct_absorption_percent": 0.7}, "ground_state": {"method": "r²SCAN+rVV10", "program": "dft", "energy_above_hull_meV_per_atom": 0, "magnetic_order": "none"}, "notes_on_the_results": {"notes": ["Every transition is moved up by 0.67 eV, which makes the least direct gap 3.54 eV, as in HSE06. The band gap in HSE06 is 3.45 eV, and without phonons nothing is absorbed between the two.", "The transition across r²SCAN+rVV10's least direct gap, at Γ, is weak: its Kane energy 2|p|²/m is 0.08 eV, as a mean over polarisations. The first transition at that point whose mean Kane energy is 1 eV or more lies 0.54 eV higher.", "Some polarisation reaches 1 per μm at 3.59 eV, and at 3.85 eV all of them do, a spread of 0.26 eV. The first polarisation lies nearly perpendicular to the bc plane and the last nearly perpendicular to the ab plane, 66° apart.", "Up to 11 eV, the mean ε₂, smoothed, has a peak of 9.5 at 7.3 eV."]}, "run_times": {"this_property": ["HSE06 single point with band energies (14 atoms, 30 k-points, bands at 7 k-points): 45 s on 16 vCPUs (AMD EPYC).", "r²SCAN+rVV10 single point with independent-particle optics, 2 runs (14 atoms, 60 k-points): 49 s (1 k-point for the optics, 39 empty bands) and 12 min (74 empty bands) on 4 vCPUs (AMD EPYC).", "Together these used 62 vCPU-minutes."]}}